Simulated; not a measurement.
{"formula": "Sc2Pt2InGa3", "space_group": "Cm", "property": "optical response and colour of a metal", "method": {"name": "r²SCAN", "program": "dft", "known_error": "In our tests on 21 metals, its reflectance near 633 nm missed the measured one by 4 percentage points in the median, but by 19 to 28 in copper, TiN and AuAl₂, and in an earlier test by 38 in VN."}, "notes": ["The spectrum is that of independent particles, without local fields or spin–orbit coupling. The free electrons' damping isn't calculated, but taken as 0.1 eV. The transitions between bands are smeared by 0.1 eV, and their lifetimes, which would smooth peaks and dips, are left out.", "A reflectance is a flat surface's at normal incidence, and the colour is that of its mirror reflection in daylight. They and ε are means over polarisations. The film is free-standing and has that mean ε, and the sunlight is AM1.5G. The sphere is far smaller than the wavelength, and a value for a range is a mean over photon energy.", "The lowest plasmon is taken as the first energy at which ε₁ rises through zero with an ε₂ under 2, or under 5 if that zero is sharp. The strongest peak of energy loss can lie far higher. Over 8 eV ε₁ often grazes zero, so the plasmon can be many eV wide, and another zero could have counted. Its energy hasn't been tested against measurement."], "structure": {"cell": {"a": 9.859, "b": 4.255, "c": 6.789, "beta": 90.88}, "sites": [["Sc", "2a", 0, 0, 0], ["Sc", "2a", 0.1664, 0, 0.5367], ["Pt", "2a", 0.2819, 0, 0.0139], ["Pt", "2a", 0.8737, 0, 0.5451], ["In", "2a", 0.4602, 0, 0.3201], ["Ga", "2a", 0.4512, 0, 0.73], ["Ga", "2a", 0.7064, 0, 0.8298], ["Ga", "2a", 0.7287, 0, 0.2274]], "relaxed_in": "r²SCAN", "starting_structure": "a calculated one from the Open Quantum Materials Database"}, "values": {"unscreened_plasma_energy_of_free_electrons_eV": 4.09, "least_unscreened_plasma_energy_over_polarisations_eV": 3.42, "polarisation_of_plasmon_and_onset": "in the direction in which the crystal conducts best", "lowest_plasmon_eV": 14.09, "interband_onset_eV": null, "reflectance_percent": {"450 nm": 50, "550 nm": 52, "633 nm": 54, "650 nm": 54}, "permittivity_at_633_nm": {"ε1": 0.62, "ε2": 21}, "interband_ε2": {"0.5 eV": 46, "0.75 eV": 30, "1 eV": 22, "1.25 eV": 26, "1.5 eV": 27, "2 eV": 20, "3 eV": 13, "5 eV": 8.7}, "colour_CIELAB": {"L*": 77, "a*": 0, "b*": 3, "C*": 3}, "sunlight_absorbed_by_an_opaque_piece_percent": 44, "daylight_through_a_10_nm_film_percent": 24, "width_of_hyperbolic_range_eV": 0.0, "absorption_of_a_small_sphere_in_water_um2_per_um3": {"400 to 700 nm": 15, "700 to 1350 nm": 5.4}, "mean_interband_ε2_from_800_to_2500_nm": 28}, "ground_state": {"method": "r²SCAN", "program": "dft", "energy_above_hull_meV_per_atom": 27, "magnetic_order": "none"}, "notes_on_the_results": {"notes": ["The free electrons' plasma energy is 4.09 eV (4.8 along b, 4.0 at 12° from a and 3.4 at 12° from c). The plasmon is given for light polarised in the direction in which the crystal conducts best. That polarisation's ε₁ first rises through zero at 1.47 eV, but with an ε₂ of 16 that is too damped to count as a plasmon. The lowest zero that is sharp, or has little loss, is the plasmon at 14.09 eV.", "For light polarised in the direction in which the crystal conducts best, the ε₂ of the transitions between bands is already over 1 at 0.3 eV, the lowest energy that is looked at, so no onset is given. A clear window, in which it stays under 1 just above the plasmon, is looked for only where the plasmon lies under 5 eV.", "At 633 nm, by axis, ε is −3.8 + 24i at 40° from a, 1.6 + 17i along b and 4.0 + 21i at 41° from c. Depending on the polarisation, the reflectance runs from 50 to 60%, a contrast of 10 points.", "The absorption of a small sphere of it in water has no strong, clear peak between 0.5 and 5 eV, but rises to 56 μm² per μm³ by 5 eV. The sphere's plasmon needs ε₁ near −3.5 and a small ε₂.", "From 1.58 eV to 4.25 eV, ε₁ is negative for one polarisation and positive for another, and that is the widest of several such stretches. But to count as hyperbolic it has to be larger in size than ε₂ in both, and no such range is 0.05 eV wide. Within that stretch it comes nearest at 3.48 eV, where ε is −3.3 + 14i along c and 3.7 + 15i along b."]}, "run_times": {"this_property": ["r²SCAN single point with independent-particle optics (8 atoms, 480 k-points, 240-point k-mesh for the optics, 119 bands, k·p interpolation between the k-points): 3.0 min on 4 vCPUs (Intel Xeon)."]}}